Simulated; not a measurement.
{"formula": "Zr2CuSi4", "space_group": "Cmcm", "property": "vacancy", "of": {"defect": "Si vacancy", "site": ["Si", "4c", 0, 0.4765, 0.25], "charge": 0}, "method": {"name": "r²SCAN supercell, relaxed in a fixed cell", "program": "dft", "known_error": "In 25 pure metals the vacancy's energy was 0.3 eV from the measured one on average and up to 1.1 eV off; no alloy or metallic compound was checked, and of magnetic compounds only two oxides, whose O vacancies were 0.3 and 0.9 eV too high."}, "notes": ["It is in a supercell of 70 atoms that repeats every 8.2 Å.", "In the compound the chemical potential of Si is at most its element's, and wherever it is lower, the vacancy costs less by as much.", "An element's sites are numbered in the order in which the structure lists them."], "values": {"formation_energy_with_its_atom_put_in_its_element_eV": 1.37, "the_same_with_no_atom_moved_eV": 1.69, "element_as": "Si (space group Fd-3m)", "change_of_net_moment_muB": 0.0}, "structure": {"cell": {"a": 3.692, "b": 32.987, "c": 3.678}, "sites": [["Zr", "4c", 0, 0.047, 0.25], ["Zr", "4c", 0, 0.3232, 0.25], ["Cu", "4c", 0, 0.75, 0.25], ["Si", "4c", 0, 0.2043, 0.25], ["Si", "4c", 0, 0.4765, 0.25], ["Si", "4c", 0, 0.6125, 0.25], ["Si", "4c", 0, 0.8872, 0.25]], "relaxed_in": "r²SCAN", "starting_structure": "a calculated one from the Materials Project"}, "ground_state": {"method": "r²SCAN", "program": "dft", "energy_above_hull_meV_per_atom": 6, "magnetic_order": "none"}, "notes_on_the_results": {"notes": ["Of the sites that DFT relaxed, the cheapest is Si2.", "Relaxing moves the nearest atoms: 2 Si by 0.23 Å inwards; 4 Zr by 0.04 Å outwards.", "A learned potential (PET-OMat) gave DFT its first guesses, and found no other low minimum by pushing the atoms around this vacancy. Also relaxed: Si4, 0.68 eV higher (its largest move is Si's 0.08 Å); Si1, 0.74 eV higher (its largest move is Cu's 0.11 Å); Si3, 0.75 eV higher (its largest move is Si's 0.06 Å). That comparison is only on the relaxation's coarser k-points."]}, "run_times": {"this_property": ["The learned potential PET-OMat, relaxations of a supercell with a vacancy (69 atoms, 4 defect positions): 21 s on 16 vCPUs (Intel Xeon).", "r²SCAN relaxation in a fixed cell, 5 runs (16 k-points): from 52 s (70 atoms, 4 steps) to 68 s (69 atoms, 5 steps) on 16 vCPUs (AMD EPYC), summing to 5.0 min.", "r²SCAN single point, 14 runs: from 31 s (14 atoms, 735 k-points) to 4.1 min (69 atoms, 147 k-points) on 16 vCPUs, summing to 18 min.", "r²SCAN single point (14 atoms, 80 k-points): 15 s on 4 vCPUs (AMD EPYC).", "Together these used 6.2 vCPU-hours.", "Its runs, timed or not, include those on the perfect crystal, but not any shared ones behind its element's energy."]}}